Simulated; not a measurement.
{"formula": "Ti6PdGaN2", "space_group": "Fm-3m", "property": "optical response and colour of a metal", "method": {"name": "r²SCAN", "program": "dft", "known_error": "In our tests on 21 metals, its reflectance near 633 nm missed the measured one by 4 percentage points in the median, but by 19 to 28 in copper, TiN and AuAl₂, and in an earlier test by 38 in VN."}, "notes": ["The spectrum is that of independent particles, without local fields or spin–orbit coupling. The free electrons' damping isn't calculated, but taken as 0.1 eV. The transitions between bands are smeared by 0.1 eV, and their lifetimes, which would smooth peaks and dips, are left out.", "A reflectance is a flat surface's at normal incidence, and the colour is that of its mirror reflection in daylight. They and ε are means over polarisations. The film is free-standing and has that mean ε, and the sunlight is AM1.5G. The sphere is far smaller than the wavelength, and a value for a range is a mean over photon energy. The dip is the lowest clear local minimum from 390 to 750 nm, and its place is only rough.", "These are the figures of the magnetic order that is given, and can change much with that order. The plasma energy and colour can be far off if the moments are false.", "The lowest plasmon is taken as the first energy at which ε₁ rises through zero with an ε₂ under 2, or under 5 if that zero is sharp. The strongest peak of energy loss can lie far higher. Over 8 eV ε₁ often grazes zero, so the plasmon can be many eV wide, and another zero could have counted. Its energy hasn't been tested against measurement."], "caution": "The crystal's structure or ground state is in some doubt; see the notes after the results.", "values": {"unscreened_plasma_energy_of_free_electrons_eV": 2.32, "lowest_plasmon_eV": 14.51, "interband_onset_eV": null, "reflectance_percent": {"450 nm": 46, "550 nm": 59, "633 nm": 57, "650 nm": 57}, "permittivity_at_633_nm": {"ε1": 4.4, "ε2": 28}, "dip_in_reflectance": {"wavelength_nm": 420, "reflectance_percent": 37}, "interband_ε2": {"0.5 eV": 48, "0.75 eV": 35, "1 eV": 24, "1.25 eV": 21, "1.5 eV": 22, "2 eV": 27, "3 eV": 10, "5 eV": 11}, "colour_CIELAB": {"L*": 81, "a*": -8, "b*": 11, "C*": 14}, "sunlight_absorbed_by_an_opaque_piece_percent": 46, "daylight_through_a_10_nm_film_percent": 17, "absorption_of_a_small_sphere_in_water_um2_per_um3": {"400 to 700 nm": 16, "700 to 1350 nm": 4.1}, "mean_interband_ε2_from_800_to_2500_nm": 29}, "structure": {"cell": {"a": 8.184}, "sites": [["Ti", "24d", 0, 0.25, 0.25], ["Pd", "4a", 0, 0, 0], ["Ga", "4b", 0.5, 0.5, 0.5], ["N", "8c", 0.25, 0.25, 0.25]], "relaxed_in": "r²SCAN", "starting_structure": "a calculated one, made by putting other elements into a structure from the Materials Project or the Crystallography Open Database and relaxing it with the learned potential PET-OMat"}, "ground_state": {"method": "r²SCAN", "program": "dft", "energy_above_hull_meV_per_atom": 37, "magnetic_order": "ferromagnetic", "kind_of_order_is_decided_in_this_method": false}, "notes_on_the_results": {"notes": ["The mean ε₁ first rises through zero at 0.38 eV, but with an ε₂ of 60 that is too damped to count as a plasmon. The lowest zero that is sharp, or has little loss, is the plasmon at 14.51 eV.", "Up to 8 eV, the mean ε₂ of the transitions between bands has local peaks of 31 at 1.8 eV and 16 at 3.5 eV. It is already over 1 at 0.3 eV, the lowest energy that is looked at, so no onset is given. A clear window, in which it stays under 1 just above the plasmon, is looked for only where the plasmon lies under 5 eV.", "Between 0.5 and 5 eV, a small sphere of it in water absorbs with its most prominent peak at 2.80 eV, where its cross-section for each volume is 29 μm² per μm³ and ε is −0.73 + 9.6i. By 5 eV that cross-section has risen further, to 48. The sphere's plasmon needs ε₁ near −3.5 and a small ε₂.", "The remaining notes are on the crystal's structure and ground state.", "The magnetic order is undecided, since the lowest states are too close to rank with confidence. DFT often gives a metal weak moments that the real one lacks, so this one's may not be real."]}, "run_times": {"this_property": ["r²SCAN single point with independent-particle optics (10 atoms, 9×9×9 k-mesh, 136 bands, k·p interpolation between the k-points, spin-polarised): 95 s on 4 vCPUs (AMD EPYC)."]}}